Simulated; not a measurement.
{"film": "amorphous In–Ga–Zn oxide (In:Ga:Zn = 1:3:6)", "defect": "an oxygen vacancy", "method": "Plane-wave PAW DFT in VASP 6.6.1, with the potentials In_d, Ga_d_GW, Zn, O and H, at 450 eV, in a periodic amorphous cell of about 72 metal atoms, made self-consistent at the one k-point (¼, ¼, ¼). Each run begins with a rough one in PBEsol, which in a charged cell gives a BRMIX warning, as it starts from neutral atoms. Every run is a single point at a structure that r²SCAN relaxed in our DFT code, in a cell that a learned potential had quenched. A defect's structure is a minimum from a search about one site. It needn't be the lowest there, nor its charge the stable one. The cell has one defect for about 100 O, and a uniform background cancels any charge. Its O are matched to the perfect film's by the least movement, which also names any vacant site, and a distance from the defect is from the nearest of that site and its H. r²SCAN and LAK are meta-GGAs, and HSE06 is a screened hybrid. A quadrupole coupling, as NMR sees it, is C_Q = eQV_zz/h, where V_zz is the largest principal value in size of the electric field gradient at the nucleus, with the atoms at rest and no spin. η is that tensor's asymmetry, from 0 to 1, and near 1 the sign of C_Q means little. Q is 2.85783 for ²H, −25.58 for ¹⁷O, 772 for ¹¹⁵In, 107 for ⁷¹Ga and 122 for ⁶⁷Zn, in mb (Pyykkö, Mol. Phys. 116, 1328, 2018), the last good to 8%. The cores are frozen, so their polarisation is left out. The atoms described are any H, any hydroxyl's O, the nearest metal to any H on metal and, where electrons are trapped, the nearby metal or pair of metals whose spheres gain most s electrons in r²SCAN. Beside an H, those must also match the metals that hold the electrons in our DFT code. If that leaves no O or no metal, the most changed one is added, which is that within 4 Å whose 1s level the defect moves most, up or down. In, Ga and Zn count as bonded to O within 2.65, 2.35 and 2.5 Å, and to H within 2.45, 2.2 and 2.25, and H to O within 1.3.", "film's_making": "The film is modelled by 8 cubic, periodic and stoichiometric cells of 154 atoms, with no surface and no hydrogen of their own. A learned potential cooled each from a melt, at 10 K/ps from 1,900 to 700 K, at no pressure. r²SCAN relaxed the cells to zero pressure, though a cube keeps a shear stress of about 1 GPa, and aged them: it put a vacancy (neutral, and +2) or a proton at each O, or a hydride beside each metal atom, relaxed, undid that and relaxed again, and kept any form that was over 0.04 eV lower with no O–O or metal–metal bond. A wider search can still find lower ones. A sputtered or ALD film isn't made so, and its structure may differ.", "known_errors": "Against PySCF's r²SCAN with all electrons in 11 small molecules, the gradients at In, Ga and Zn were on average 10 to 12% too small with the usual potentials, and 2 to 4% with semicore ones, which free the next s and p shells. With either they were about 4% too small at O, and 3% too large at H. In four cells of amorphous InGaZnO₄, semicore potentials raised In's by 10%, Ga's by 9% and Zn's by 4%. No value here is corrected for that. In five defects' cells with the usual potentials, a cutoff of 600 eV or four k-points moved an element's in r²SCAN by under 1% on average. No larger cell was tried, and no second code has repeated a film.", "lab_check": "Against seven measured couplings of Zn, Ga and O in crystalline oxides and hydroxides, r²SCAN's median miss was 20%, which misses our bar of 15%, LAK's 20% and HSE06's 18%. r²SCAN's were 20 to 26% too small at three Ga, 43% at the one Zn, and up to 17% too large at three O. With semicore potentials, which we tried afterwards, its median miss was 18%. We found none at In or H, or in a film.", "series": "Quadrupole couplings: oxygen vacancies in amorphous In–Ga–Zn oxide (In:Ga:Zn = 1:3:6)", "cell": {"name": "cell 1, site 139", "atoms_with_no_defect": "In7 Ga21 Zn42 O84", "side_Å": 12.53, "film's_density_g/cm³": 5.44}, "charge": "+2", "metals_about_the_vacant_site_in_the_perfect_film": "InGaZn", "atoms_within_4_Å_of_the_defect_or_described_below,_by_their_numbers_in_this_cell,_xyz_in_Å": "the vacant site: 0.00 0.00 0.00; O 125: -1.79 0.61 -0.88; Ga 9: 2.00 1.06 0.00; O 87: 0.93 1.53 -1.44; Zn 51: -0.74 -2.33 0.01; In 2: -2.12 0.30 1.21; O 142: 1.68 1.05 1.80; Ga 16: -0.82 2.15 -1.37; O 145: 0.71 -2.36 1.14; O 121: -2.40 -1.81 0.88; O 95: 3.11 -0.32 -0.42; O 104: -1.11 -0.35 2.94; Zn 37: 0.07 1.24 2.91; O 81: -1.47 2.29 1.94; Zn 66: 0.38 -1.75 2.94; O 106: -0.16 -1.34 -3.37; O 132: -0.52 3.74 -0.46; Zn 61: -3.29 -0.05 -2.07; O 83: -1.63 -3.34 -1.34", "nuclei": [{"nucleus": "¹⁷O of atom 87", "is": "the most changed O within 4 Å", "neighbours_(and_how_many_O_each_metal_has)": "Ga at 1.86 Å (4 O), Ga at 1.86 Å (4 O), Zn at 2.06 Å (4 O)", "from_the_defect_Å": 2.3, "in_the_perfect_film": "Ga at 1.86 Å (4 O), Zn at 1.95 Å (4 O), In at 2.15 Å (5 O)", "moved_from_there_Å": 1.75, "in_the_perfect_film_in_r²SCAN": {"C_Q_MHz": 4.05, "η": 0.78}, "C_Q_MHz": {"r²SCAN": -4.0, "LAK": -3.75, "HSE06": -4.17}, "η": {"r²SCAN": 0.66, "LAK": 0.64, "HSE06": 0.65}}, {"nucleus": "⁶⁷Zn of atom 51", "is": "the most changed metal within 4 Å", "neighbours": "O at 1.84, 1.91 and 1.95 Å; nearest metal Zn at 2.90 Å", "from_the_defect_Å": 2.45, "in_the_perfect_film": "O at 1.92, 1.98, 2.04 and 2.11 Å; nearest metal In at 2.94 Å", "moved_from_there_Å": 0.43, "in_the_perfect_film_in_r²SCAN": {"C_Q_MHz": 22.3, "η": 0.81}, "C_Q_MHz": {"r²SCAN": 47.8, "LAK": 48.3, "HSE06": 48.9}, "η": {"r²SCAN": 0.61, "LAK": 0.59, "HSE06": 0.67}}], "other_atoms_within_4_Å": {"columns": "the atom (and its neighbours), its distance from the defect in Å, C_Q in MHz in the perfect film in r²SCAN, the same here in r²SCAN, LAK and HSE06, and η here in r²SCAN", "rows": ["O 125 (InGaZn) 2.08 4.53 5.18 4.86 5.37 0.34", "Ga 9 (4 O) 2.26 20.9 14.5 14.6 15.1 0.66", "In 2 (5 O) 2.46 -197 -209 -207 -219 0.55", "O 142 (Ga2Zn, was Ga2Zn2) 2.68 -2.02 5.27 4.94 5.47 0.77", "Ga 16 (4 O) 2.68 12.4 13.3 13.3 13.6 0.94", "O 145 (Zn3) 2.72 4.51 4.53 4.25 4.64 0.43", "O 121 (InGaZn2) 3.13 -3.76 -3.55 -3.43 -3.69 0.88", "O 95 (Ga2Zn) 3.16 5.14 4.66 4.37 4.78 0.53", "O 104 (InZn3) 3.16 -1.93 -2.61 -2.43 -2.76 0.59", "Zn 37 (5 O) 3.16 22.8 16.9 17.2 17.3 0.53", "O 81 (In2GaZn) 3.34 5.38 4.73 4.36 5.00 0.22", "Zn 66 (4 O) 3.45 23.8 21.2 21.5 21.5 0.70", "O 106 (InGaZn) 3.63 5.11 5.75 5.37 5.95 0.65", "O 132 (Ga2Zn) 3.80 4.99 6.10 5.71 6.32 0.53", "Zn 61 (4 O) 3.89 -18.8 13.0 13.3 13.3 0.38", "O 83 (GaZn3) 3.95 -1.27 -0.90 -0.97 -0.85 0.37"]}, "run_times": ["r²SCAN ground state, with core levels and field gradients, in VASP, 2 runs (153 to 154 atoms): 414 to 478 s each on 16 vCPUs (Intel Xeon).", "LAK ground state, with core levels and field gradients, in VASP (153 atoms): 433 s on 16 vCPUs (AMD EPYC).", "HSE06 ground state, with core levels and field gradients, in VASP (153 atoms): 2,810 s on 16 vCPUs (AMD EPYC)."]}